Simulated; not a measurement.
{"formula": "GaAl2N3", "space_group": "Cc", "property": "infrared spectrum", "method": {"name": "r²SCAN, from the harmonic vibrations at Γ and the Born charges", "program": "dft", "known_error": "In our tests of r²SCAN on 200 measured infrared and Raman lines of 41 crystals, half of the frequencies were within 1.6% and nine in ten within 7%, soft ones worst, but no intensity was compared with a measurement."}, "notes": ["By symmetry, the optical modes are 16A′ + 17A″, seen in both Raman and infrared spectra.", "Only a few kinds of bond are examined in naming a mode's motion, so it may also stretch others.", "The lines are at their harmonic, transverse frequencies. Stability away from Γ wasn't calculated. Intensities are areas, averaged over directions and for a mole of the formula as it's written. A relative one has the largest as 100. Brackets give the direction of the field that is absorbed. Only the main shares of the kinetic energy are given.", "The remaining notes are on the crystal's structure and ground state.", "The gap in r²SCAN is typically 20 to 30% too narrow, by our tests."], "structure": {"cell": {"a": 5.403, "b": 9.359, "c": 5.404, "beta": 109.48}, "sites": [["Ga", "4a", 0, 0.0844, 0], ["Al", "4a", 0, 0.2512, 0.4998], ["Al", "4a", 0.4993, 0.0831, 0.4998], ["N", "4a", 0.3692, 0.4123, 0.118], ["N", "4a", 0.3716, 0.245, 0.6281], ["N", "4a", 0.3837, 0.083, 0.1286]], "relaxed_in": "r²SCAN", "starting_structure": "a calculated one from the Alexandria database"}, "values": {"infrared_active_lines": 33, "strongest_line_cm-1": 627, "its_intensity_km_per_mol": 1377, "total_intensity_km_per_mol": 5862, "highest_polar_longitudinal_frequency_cm-1": 866, "lines": [{"frequency_cm-1": 175, "symmetry": "A″ (∥ b)", "relative_intensity": 0, "raman_active": true, "kinetic_energy": "Ga 74%"}, {"frequency_cm-1": 180, "symmetry": "A′ (⊥ b)", "relative_intensity": 0, "raman_active": true, "kinetic_energy": "Ga 67%, Al 18%"}, {"frequency_cm-1": 220, "symmetry": "A″ (∥ b)", "relative_intensity": 0, "raman_active": true, "kinetic_energy": "Ga 73%, Al 16%"}, {"frequency_cm-1": 241, "symmetry": "A′ (⊥ b)", "relative_intensity": 0, "raman_active": true, "kinetic_energy": "Ga 46%, Al 38%, N 16%"}, {"frequency_cm-1": 275, "symmetry": "A′ (⊥ b)", "relative_intensity": 0, "raman_active": true, "kinetic_energy": "Al 52%, Ga 30%, N 18%"}, {"frequency_cm-1": 295, "symmetry": "A″ (∥ b)", "relative_intensity": 0, "raman_active": true, "kinetic_energy": "Al 51%, Ga 30%, N 18%"}, {"frequency_cm-1": 306, "symmetry": "A″ (∥ b)", "relative_intensity": 1, "raman_active": true, "kinetic_energy": "Al 50%, Ga 35%"}, {"frequency_cm-1": 339, "symmetry": "A′ (⊥ b)", "relative_intensity": 0, "raman_active": true, "kinetic_energy": "Al 57%, Ga 25%, N 18%"}, {"frequency_cm-1": 377, "symmetry": "A′ (⊥ b)", "relative_intensity": 2, "raman_active": true, "kinetic_energy": "Al 63%, Ga 19%, N 18%"}, {"frequency_cm-1": 378, "symmetry": "A″ (∥ b)", "relative_intensity": 0, "raman_active": true, "kinetic_energy": "Al 68%, N 18%"}, {"frequency_cm-1": 443, "symmetry": "A′ (⊥ b)", "relative_intensity": 2, "raman_active": true, "kinetic_energy": "Al 73%, N 17%"}, {"frequency_cm-1": 462, "symmetry": "A″ (∥ b)", "relative_intensity": 0, "raman_active": true, "kinetic_energy": "Al 80%"}, {"frequency_cm-1": 472, "symmetry": "A′ (⊥ b)", "relative_intensity": 0, "raman_active": true, "kinetic_energy": "Al 81%"}, {"frequency_cm-1": 480, "symmetry": "A″ (∥ b)", "relative_intensity": 0, "raman_active": true, "kinetic_energy": "Al 78%"}, {"frequency_cm-1": 538, "symmetry": "A″ (∥ b)", "relative_intensity": 1, "raman_active": true, "kinetic_energy": "Al 78%, N 16%"}, {"frequency_cm-1": 589, "symmetry": "A′ (⊥ b)", "relative_intensity": 54, "raman_active": true, "kinetic_energy": "N 85%", "motion": "stretches Ga–N"}, {"frequency_cm-1": 603, "symmetry": "A″ (∥ b)", "relative_intensity": 5, "raman_active": true, "kinetic_energy": "N 73%, Al 25%", "motion": "stretches Ga–N"}, {"frequency_cm-1": 611, "symmetry": "A″ (∥ b)", "relative_intensity": 66, "raman_active": true, "kinetic_energy": "N 77%, Al 20%", "motion": "stretches Ga–N"}, {"frequency_cm-1": 619, "symmetry": "A′ (⊥ b)", "relative_intensity": 6, "raman_active": true, "kinetic_energy": "N 80%, Al 18%", "motion": "stretches Ga–N and Al–N"}, {"frequency_cm-1": 627, "symmetry": "A′ (⊥ b)", "relative_intensity": 100, "raman_active": true, "kinetic_energy": "N 71%, Al 27%", "motion": "stretches Al–N and Ga–N"}, {"frequency_cm-1": 643, "symmetry": "A″ (∥ b)", "relative_intensity": 5, "raman_active": true, "kinetic_energy": "N 82%, Al 17%", "motion": "stretches Al–N and Ga–N"}, {"frequency_cm-1": 659, "symmetry": "A″ (∥ b)", "relative_intensity": 22, "raman_active": true, "kinetic_energy": "N 85%, Al 15%", "motion": "stretches Al–N and Ga–N"}, {"frequency_cm-1": 661, "symmetry": "A′ (⊥ b)", "relative_intensity": 47, "raman_active": true, "kinetic_energy": "N 73%, Al 27%", "motion": "stretches Al–N"}, {"frequency_cm-1": 664, "symmetry": "A′ (⊥ b)", "relative_intensity": 2, "raman_active": true, "kinetic_energy": "N 86%", "motion": "stretches Al–N and Ga–N"}, {"frequency_cm-1": 668, "symmetry": "A″ (∥ b)", "relative_intensity": 33, "raman_active": true, "kinetic_energy": "N 76%, Al 24%", "motion": "stretches Al–N"}, {"frequency_cm-1": 670, "symmetry": "A′ (⊥ b)", "relative_intensity": 51, "raman_active": true, "kinetic_energy": "N 75%, Al 25%", "motion": "stretches Al–N"}, {"frequency_cm-1": 691, "symmetry": "A′ (⊥ b)", "relative_intensity": 2, "raman_active": true, "kinetic_energy": "N 93%", "motion": "stretches Al–N"}, {"frequency_cm-1": 691, "symmetry": "A″ (∥ b)", "relative_intensity": 0, "raman_active": true, "kinetic_energy": "N 92%", "motion": "stretches Al–N"}, {"frequency_cm-1": 720, "symmetry": "A″ (∥ b)", "relative_intensity": 3, "raman_active": true, "kinetic_energy": "N 90%", "motion": "stretches Al–N"}, {"frequency_cm-1": 723, "symmetry": "A′ (⊥ b)", "relative_intensity": 1, "raman_active": true, "kinetic_energy": "N 87%", "motion": "stretches Al–N"}, {"frequency_cm-1": 726, "symmetry": "A″ (∥ b)", "relative_intensity": 3, "raman_active": true, "kinetic_energy": "N 94%", "motion": "stretches Al–N"}, {"frequency_cm-1": 728, "symmetry": "A′ (⊥ b)", "relative_intensity": 14, "raman_active": true, "kinetic_energy": "N 86%", "motion": "stretches Al–N"}, {"frequency_cm-1": 732, "symmetry": "A″ (∥ b)", "relative_intensity": 3, "raman_active": true, "kinetic_energy": "N 92%", "motion": "stretches Al–N"}]}, "ground_state": {"method": "r²SCAN", "program": "dft", "energy_above_hull_meV_per_atom": 18, "magnetic_order": "none"}, "notes_on_the_results": {"notes": ["The Born charges, as means over directions and each element's atoms, are 2.57 for Ga, 2.57 for Al and −2.57 for N.", "The remaining notes are on the crystal's structure and ground state.", "Another structure of this formula, one from the Materials Project in space group Cm, lies 12 meV per atom below the crystal."]}, "run_times": {"this_property": ["r²SCAN DFPT Γ-point phonons, permittivity and Born charges with their ground state (12 atoms, 80 k-points, further k-points of its own for the field's response): 26 s on 16 vCPUs (AMD EPYC)."]}}